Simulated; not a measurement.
{"formula": "KGaH4", "space_group": "Pnma", "property": "point defect", "of": {"defect": "Zn on Ga's site"}, "method": {"name": "DD-RSH-CAM supercell at one k-point, with the atoms held where r²SCAN left them after a search in PBEsol, and corrected for its size", "program": "VASP 6.6.1, with our DFT code for the band gap and the permittivities, and pydefect 0.10.1 for the correction", "known_error": "Four deep acceptors' levels were 0.4 to 1.2 eV deeper than measured."}, "notes": ["Charges from +1 to −1 were calculated, in a supercell of 96 atoms whose images lie 11.5 Å apart. There, at one mean-value k-point, away from Γ, VASP relaxed nine defect structures with PBEsol, and then, with r²SCAN, the best at each charge that the defect held. A relaxation stops, often at its first step in the second functional, once it is predicted to gain under 4 meV more in the first or 8 meV in the second, and that gain is counted. One that runs out of steps may have up to 50 meV left. The size correction (after Kumagai and Oba) uses a static permittivity of 6.0 to 8.2 by axis.", "No charge more negative than −1 was calculated, so any level at which this Zn takes electrons into its own s shell is missing. This Zn has no valence electron left to give once the defect's charge is −1, so at +1 the further holes are on the host's atoms. Only the nearest neighbours are listed, so longer bonds may be left out.", "The remaining notes are on the crystal's structure and ground state.", "The gap in r²SCAN is typically 20 to 30% too narrow, by our tests."], "caution": "Some of these results are doubtful; see the notes after them.", "structure": {"cell": {"a": 8.944, "b": 5.511, "c": 7.213}, "sites": [["K", "4c", 0.1793, 0.25, 0.1651], ["Ga", "4c", 0.0668, 0.25, 0.6905], ["H", "4c", 0.1998, 0.25, 0.546], ["H", "4c", 0.4078, 0.25, 0.904], ["H", "8d", 0.0835, 0.0175, 0.8198]], "relaxed_in": "r²SCAN", "starting_structure": "a measured one, of the deuterated compound, from the Crystallography Open Database"}, "values": {"host_band_gap_eV": 8.24, "stable_charges": [1, -1], "further_charges_may_be_stable": true, "transition_levels": [{"charges": "+1/-1", "above_valence_band_eV": 4.75, "below_conduction_band_eV": 3.48}]}, "ground_state": {"method": "r²SCAN", "program": "our DFT code", "energy_above_hull_meV_per_atom": 0, "magnetic_order": "none"}, "notes_on_the_results": {"notes": ["VASP then ran DD-RSH-CAM on three of the defect's structures and on the perfect cell, with the atoms held. Those are the states that were stable in r²SCAN or might become so, and the hybrid hasn't tested any other charge. The valence-band top is the perfect cell's highest level, moved by r²SCAN's step from its k-point to the true top, and the gap of 8.2 eV is DD-RSH-CAM's by our DFT code. DD-RSH-CAM's share of exact exchange falls from 100% at short range to 37% at long range, which is the inverse of the crystal's electronic permittivity, and is half way between at 0.4 Å.", "As the Fermi level rises through the gap, the defect's charge goes from +1 to −1. (+1/−1) lies 4.75 eV above the valence-band top and 3.48 eV below the conduction-band bottom. It takes more than one electron at once (negative U), and there the charge 0 lies 1.12 eV higher.", "Counting from the valence-band top, the study from r²SCAN's energies, in HSE06's gap of 6.2 eV, has (+1/−1) at 3.36 eV. That puts (+1/−1) 2.88 eV below HSE06's conduction-band bottom.", "At a charge of −1, it has 4 H at 1.64 Å, where Ga had 4 H at 1.59 Å. At a charge of +1, it has 3 H at 1.54 to 1.79 Å, where Ga had 4 H at 1.59 Å (of which 2 H are now 2.23 to 2.26 Å away), and lies 0.9 Å off the site, and one H atom has moved 2.4 Å off its site, and two H have formed a bond of 0.78 Å.", "At a charge of +1, DD-RSH-CAM leaves a force of 0.9 eV/Å, net of any in the perfect cell, on an atom, so that state might gain up to some tenths of an eV by relaxing.", "The remaining notes are on the crystal's structure and ground state.", "An estimate puts this formula's other structure higher. It rests on a stored DFT result in ABINIT's r²SCAN, shifted by a fit to the scale of our DFT code's r²SCAN. Only the shift depends on a structure that a learned potential relaxed."]}, "run_times": {"this_property": ["Our DFT code, r²SCAN DFPT permittivity and Born charges with their ground state (24 atoms, 36 k-points, further k-points of its own for the field's response): 9 s on 16 vCPUs (AMD EPYC).", "Our DFT code, RPA@r²SCAN dielectric matrix at one q-point with its ground state (24 atoms, 2 k-points, 1,483 empty bands, 150 eV screening cutoff): 89 s on 16 vCPUs (Intel Xeon).", "Our DFT code, DD-RSH-CAM single point (24 atoms, 16 k-points): 41 s on 16 vCPUs (AMD EPYC).", "Our DFT code, DD-RSH-CAM's screened stand-in single point with band energies (24 atoms, 16 k-points, bands at 5 k-points): 90 s on 16 vCPUs (AMD EPYC).", "Our DFT code, r²SCAN single point (24 atoms, 36 k-points): 10 s on 4 vCPUs (AMD EPYC).", "Our DFT code, HSE06 single point with band energies (24 atoms, 16 k-points, bands at 5 k-points): 77 s on 16 vCPUs (AMD EPYC).", "Our DFT code, r²SCAN single point with band energies (24 atoms, 64 k-points, bands at 4 k-points): 13 s on 4 vCPUs (AMD EPYC).", "Our DFT code, r²SCAN DFPT Γ-point phonons, permittivity and Born charges with their ground state (24 atoms, 36 k-points, further k-points of its own for the field's response): 31 s on 16 vCPUs (AMD EPYC).", "pydefect, finite-size charge corrections, 10 runs: 2 to 3 s each on 4 vCPUs, summing to 23 s.", "Its runs, timed or not, include those on the perfect crystal, and the semilocal search for the defect's structures."]}}